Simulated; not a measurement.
{"formula": "KLi2SiF8", "space_group": "P-1", "property": "relaxed structure and formation energy", "method": {"name": "r²SCAN", "program": "dft", "known_error": "On oxides and halides in our tests, it missed measured formation enthalpies by 0.07 eV per atom and volumes by 1% on average. Its competing phases and elements may have used any of our builds. Put on one zero, their energies agreed within 0.13 meV per atom in nine of ten, but about one magnetic run in fifty ended in another state."}, "notes": ["DFT took every step of the relaxation. No distortion of lower symmetry was looked for, except any that an order of spins or orbitals brings, so the crystal may be unstable against one.", "The hull is built from a list of measured and predicted phases of these elements, in the same method. Most of those were relaxed by a learned potential and then loosely by DFT, which in a few left the potential's cell as it was.", "A label such as F1 counts that element's sites, in the structure's order.", "The formation energy is relative to bcc K, bcc Li, diamond Si and F₂ molecules.", "Our list of phases has no other structure of this formula, so none was compared.", "Where the moments lie on non-metals, the gap in r²SCAN can be far narrower than a hybrid functional's.", "r²SCAN can choose the wrong magnetic order, or give one to a crystal that really has none."], "caution": "Some of these results are doubtful; see the notes after them.", "values": {"formation_energy_eV_per_atom": -3.027, "energy_above_hull_meV_per_atom": 57, "cohesive_energy_eV_per_atom": 4.34, "band_gap_eV": 2.38, "gap_is_direct": false, "least_direct_gap_eV": 2.48, "density_g_per_cm3": 2.63, "volume_Å3_per_atom": 12.25, "magnetic_order": "ferromagnetic", "kind_of_order_is_decided_in_this_method": false, "net_moment_μB_per_formula_unit": 1.0, "dimensions_of_bonding": 3, "is_polar": false, "nearest_neighbours_Å": {"Si–F": 1.69, "Li–F": 1.9, "K–F": 2.66}, "neighbours": {"K": "8 F at 2.66 to 2.82 Å [distorted KF₈ hexagonal bipyramid]", "Li": "5 F at 1.90 to 2.02 Å", "Si": "6 F (2 at 1.69, 2 at 1.70 and 2 at 1.71 Å) [SiF₆ octahedron]", "F1 and F2": "1 Si at 1.69 to 1.70 Å, 1 Li at 1.97 to 2.02 Å and 1 K at 2.66 to 2.82 Å", "F3": "1 Si at 1.71 Å and 2 Li at 1.96 and 1.98 Å", "F4": "1 Li at 1.90 Å and 2 K at 2.67 and 2.75 Å"}, "shortest_distances_of_other_pairs_Å": {"Li–Li": 2.64, "Li–Si": 3.38, "K–Si": 3.68, "K–Li": 3.75}, "lowest_mixture_of_other_formulas": [{"formula": "K2SiF6", "space_group": "P6_3mc", "share_of_atoms": 0.375, "formation_energy_eV_per_atom": -3.418, "structure_is_from": "the Materials Project"}, {"formula": "Li2SiF6", "space_group": "P321", "share_of_atoms": 0.375, "formation_energy_eV_per_atom": -3.384, "structure_is_from": "the Materials Project"}, {"formula": "LiF", "space_group": "Fm-3m", "share_of_atoms": 0.167, "formation_energy_eV_per_atom": -3.171, "structure_is_from": "the Materials Project"}, {"formula": "F2", "space_group": "C2/c", "share_of_atoms": 0.083, "formation_energy_eV_per_atom": -0.048, "structure_is_from": "the Materials Project"}], "energy_above_that_mixture_meV_per_atom": 57, "lower_form_from_a_second_start": {"space_group": "C2/m", "cell": {"a": 7.72, "b": 5.641, "c": 7.177, "beta": 105.69}, "sites": [["K", "2a", 0, 0, 0], ["Li", "4i", 0.4293, 0, 0.7093], ["Si", "2c", 0, 0, 0.5], ["F", "4i", 0.2193, 0, 0.5121], ["F", "4i", 0.3699, 0, 0.9483], ["F", "8j", 0.0355, 0.2124, 0.6754]]}}, "structure": {"cell": {"a": 4.47, "b": 4.483, "c": 7.368, "alpha": 94.69, "beta": 92.26, "gamma": 89.85}, "sites": [["K", "1a", 0, 0, 0], ["Li", "2i", 0.4963, 0.5194, 0.6799], ["Si", "1b", 0, 0, 0.5], ["F", "2i", 0.1756, 0.1769, 0.3412], ["F", "2i", 0.1893, 0.205, 0.6713], ["F", "2i", 0.2752, 0.7353, 0.4974], ["F", "2i", 0.4855, 0.6704, 0.9282]], "relaxed_in": "r²SCAN", "before_relaxation": {"source": "a calculated one from the Alexandria database", "space_group": "P-1", "cell": {"a": 4.565, "b": 4.568, "c": 7.451, "alpha": 94.05, "beta": 91.91, "gamma": 90.35}, "sites": [["K", "1a", 0, 0, 0], ["Li", "2i", 0.4931, 0.5199, 0.681], ["Si", "1b", 0, 0, 0.5], ["F", "2i", 0.1739, 0.1814, 0.3409], ["F", "2i", 0.1882, 0.2011, 0.6709], ["F", "2i", 0.2733, 0.7384, 0.4955], ["F", "2i", 0.4742, 0.6726, 0.9294]]}}, "notes_on_the_results": {"notes": ["The lowest orders that were compared lie within 1 meV per magnetic atom of each other, so in this method the crystal would order only below about 10 K, if at all, unless other pairs of spins couple more strongly.", "Through its 5 F, Li shares an edge with 1 Li, and corners with 4 Si. Through its 6 F, Si shares corners with 8 Li. That count leaves out K.", "Started from a learned potential's guess instead, DFT relaxes the crystal into another form, with space group C2/m and 12.54 Å³ per atom, which is 8 meV per atom lower, and which the energy above the hull doesn't count. That form is ferromagnetic, with moments of up to 0.48 μB within atomic spheres.", "Neighbours in that form: K has 10 F (4 at 2.70 and 6 at 2.98 Å). Li has 5 F (4 at 1.84 to 1.89 and 1 at 2.53 Å). Si has 6 F (2 at 1.67 and 4 at 1.71 Å) [SiF₆ octahedron]. F1 has 1 Si at 1.67 Å and 1 Li at 1.84 Å. F2 has 2 Li at 1.89 and 2.53 Å (130° apart) and 3 K at 2.98 Å. F3 has 1 Si at 1.71 Å, 1 Li at 1.86 Å and 1 K at 2.70 Å. The shortest Li–Si distance is 3.25 Å, K–Li 3.46 Å, Li–Li 3.46 Å and K–Si 3.59 Å.", "The other values and the later notes are of the crystal, and not of that form.", "The magnetic order is undecided, since the lowest states are too close to rank with confidence.", "The band gap runs from the top of the valence bands at the zone-boundary point k = (0, 0, 0.5) in the majority spin to the bottom of the conduction bands at the zone-boundary point k = (0, 0.5, 0) in the other. The least direct gap within one spin lies at the zone-boundary point k = (0, 0.5, −0.5). Here k is in the reciprocal axes of the conventional cell."]}, "run_times": {"relaxation_and_ground_state": ["The learned potential PET-MAD, first guess at the structure, which DFT may not use (12 atoms): 13 s on 4 vCPUs (AMD EPYC).", "r²SCAN single point, 10 runs (12 atoms): from 11 s (75 k-points, light settings) to 24 s (75 k-points, spin-polarised) on 4 vCPUs (Intel Xeon), summing to 3.0 min.", "r²SCAN single point, 26 runs (spin-polarised): from 5 s (24 atoms, 32 k-points, light settings) to 23 s (24 atoms, 140 k-points) on 16 vCPUs (Intel Xeon), summing to 4.7 min.", "r²SCAN relaxation, 8 runs (spin-polarised): from 10 s (12 atoms, 60 k-points, 5 steps) to 31 s (12 atoms, 140 k-points, 10 steps) on 16 vCPUs (Intel Xeon), summing to 2.4 min.", "r²SCAN single point, 2 runs (12 atoms, spin-polarised, light settings): 55 s (64 k-points) and 2.5 min (75 k-points) on 4 vCPUs (Intel Xeon).", "r²SCAN single point with band energies, 2 runs (12 atoms, 280 k-points, spin-polarised): 19 s (bands at 58 k-points) and 21 s (bands at 227 k-points) on 16 vCPUs (Intel Xeon).", "Together these used 2.5 vCPU-hours."]}}